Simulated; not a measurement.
{"material": "amorphous Si₀.₆Ho₀.₄O₁.₈ on Si", "family": "amorphous insulators on silicon, germanium and other cubic channels", "design": {"channel": "Si", "host": "Si", "guest": "Ho", "share": 0.4, "nitrogen": 0}, "what": "one periodic stack of amorphous Si₀.₆Ho₀.₄O₁.₈ and Si(001), with two interfaces", "formula": "Ho18O97Si115", "method": "A stack is periodic, with two abrupt interfaces on Si(001), and has no native oxide, interlayer, hydrogen or fixed charge. The insulator has just enough extra anions to take the electrons of the faces' cut bonds. The insulator was melted and quenched between the faces by the learned potential PET-MAD, with every mass set to 25 u, under restraints that keep the channel whole, its back bonds free of anions, the anions apart and the film unpolarised. Then r²SCAN relaxed it for up to about eight steps at one k-point, with the channel's inner planes held, and lined up the two sides by the potentials at their atoms. The insulator's edges are medians over 6 cells of the glass alone, which PET-MAD quenched and r²SCAN relaxed. They are from PBE0 with 1/ε∞ of exact exchange, in one snapshot of PET-MAD's zero-point and 300 K vibrations. The channel's edges are HSE06's at r²SCAN's lattice, with the valence edge raised as spin–orbit coupling raises r²SCAN's. The code is our DFT code, but for the channel's lattice and spin–orbit shift and the glass's ε∞, which are VASP's.", "check_against_measurements": {"summary": "This method failed its check, against internal photoemission from one group on 12 channels and photoemission from seven groups on silicon. Between channels, a change in the insulator's conduction edge over the channel's valence edge was 0.68 eV off (root mean square), where 0.5 was allowed and predicting no change gives 0.70. A change of insulator was 0.69 eV off for electrons, against 0.64, and 0.87 for holes, against 0.92. Without silica, both were about twice as far off as predicting no change. Against internal photoemission, the conduction edges of insulators other than silica lay 0.5 eV too low on silicon, on average, and 0.5 eV too high on germanium. Barriers for holes were 0.7 eV too high on average, and Al₂O₃'s and HfO₂'s on silicon 0.9 to 2.3 eV too high. Nine of the alloy channels weren't compared, SiGe among them. The channel's gap, which the barrier for electrons subtracts, is unchecked, as are the density, the permittivity and the bonds.", "properties": {}}, "known_limit": "Where our DFT code holds a lanthanide's 4f shell in the core, it uses pslibrary's PAW files with an added f projector. That projector was set by agreement with VASP, so a repeat in VASP isn't wholly independent.", "caveats": ["The potential feels no long-range field, and it sets where the ions near the interface end up, and so the interface's dipole. Melting eight pairs again in r²SCAN moved their mean barriers by up to 0.7 eV, and the standard errors leave that out.", "A stack has a gap if r²SCAN gives it over 0.3 eV at its one k-point. The others are averaged in, and the mean is unsound if they are the majority.", "The learned potential treated Ho as Y. DFT has Ho with its 4f shell in the core, so the edges leave out any 4f levels.", "By our own rule, a cell is partly crystallised if its cations' strongest Bragg peak is over half a perfect crystal's. Glassy ones have 0.15 to 0.4 of it, and some lie between.", "The hybrid's gaps of these glasses can miss those of real films by about 2 eV either way. Silica's is 9.9 eV against a measured 8.9 (Afanas'ev and Stesmans, 2000)."], "against_photoemission": "This very pair wasn't compared. In the check's Si₀.₆Hf₀.₄O₂ on Si, the insulator's conduction edge over the channel's valence edge is 0.28 eV above one group's measured value, and the barrier for holes is 1.22 eV above one group's measured value. In the check's SiO₂ on Si, the insulator's conduction edge over the channel's valence edge is 0.11 eV below the median of 3 series of measurements (whose values span 0.2 eV), and the barrier for holes is 1.13 eV above the median of 5 series of measurements (whose values span 0.5 eV). This design may miss by another amount.", "this_stack": {"electron_barrier_ev": 1.808, "hole_barrier_ev": 4.789, "r2scan_gap_at_one_k_point_ev": 1.218}, "mean_of_all_stacks": {"electron_barrier_ev": 2.069, "hole_barrier_ev": 4.528, "percent_with_a_gap": 100.0}, "partly_crystallised": false, "strongest_bragg_peak_of_the_cations": 0.206, "mean_atom_of_the_channel_faces": {"bonds_to_insulator_anions": 2.0, "bonds_to_insulator_cations": 0.0, "bonds_along_the_face": 0.0, "share_with_under_four_bonds": 0.0}, "largest_force_left_ev_angstrom": 0.102, "quench_ps": 13.8, "structure_from_learned_potential": {"lattice_angstrom": [[10.88, 0.0, 0.0], [0.0, 10.88, 0.0], [0.0, 0.0, 33.251]], "sites_fractional": [["Si", 0.0341, 0.0286, 0.4091], ["Si", 0.2401, 0.2365, 0.4108], ["Si", 0.9703, 0.4739, 0.413], ["Si", 0.2614, 0.7719, 0.4134], ["Si", 0.4727, 0.9719, 0.4073], ["Si", 0.7663, 0.2675, 0.4037], ["Si", 0.5181, 0.5109, 0.4101], ["Si", 0.7177, 0.723, 0.4081], ["Si", 0.1235, 0.3773, 0.3716], ["Si", 0.3744, 0.1245, 0.3684], ["Si", 0.1284, 0.877, 0.3686], ["Si", 0.3689, 0.6236, 0.3724], ["Si", 0.623, 0.3768, 0.3659], ["Si", 0.8799, 0.1216, 0.3679], ["Si", 0.6175, 0.8675, 0.3671], ["Si", 0.8721, 0.6213, 0.3702], ["Si", 0.0024, 0.2516, 0.3277], ["Si", 0.2501, 0.0006, 0.3267], ["Si", 0.9985, 0.7495, 0.3292], ["Si", 0.2479, 0.5, 0.3293], ["Si", 0.4987, 0.2482, 0.3272], ["Si", 0.7484, 0.9968, 0.3283], ["Si", 0.4926, 0.7435, 0.3273], ["Si", 0.7509, 0.5016, 0.3265], ["Si", 0.125, 0.125, 0.2863], ["Si", 0.375, 0.375, 0.2863], ["Si", 0.125, 0.625, 0.2863], ["Si", 0.375, 0.875, 0.2863], ["Si", 0.625, 0.125, 0.2863], ["Si", 0.875, 0.375, 0.2863], ["Si", 0.625, 0.625, 0.2863], ["Si", 0.875, 0.875, 0.2863], ["Si", 0.0, 0.0, 0.2454], ["Si", 0.25, 0.25, 0.2454], ["Si", 0.0, 0.5, 0.2454], ["Si", 0.25, 0.75, 0.2454], ["Si", 0.5, 0.0, 0.2454], ["Si", 0.75, 0.25, 0.2454], ["Si", 0.5, 0.5, 0.2454], ["Si", 0.75, 0.75, 0.2454], ["Si", 0.125, 0.375, 0.2045], ["Si", 0.375, 0.125, 0.2045], ["Si", 0.125, 0.875, 0.2045], ["Si", 0.375, 0.625, 0.2045], ["Si", 0.625, 0.375, 0.2045], ["Si", 0.875, 0.125, 0.2045], ["Si", 0.625, 0.875, 0.2045], ["Si", 0.875, 0.625, 0.2045], ["Si", 0.0, 0.25, 0.1636], ["Si", 0.25, 0.0, 0.1636], ["Si", 0.0, 0.75, 0.1636], ["Si", 0.25, 0.5, 0.1636], ["Si", 0.5, 0.25, 0.1636], ["Si", 0.75, 0.0, 0.1636], ["Si", 0.5, 0.75, 0.1636], ["Si", 0.75, 0.5, 0.1636], ["Si", 0.125, 0.125, 0.1227], ["Si", 0.375, 0.375, 0.1227], ["Si", 0.125, 0.625, 0.1227], ["Si", 0.375, 0.875, 0.1227], ["Si", 0.625, 0.125, 0.1227], ["Si", 0.875, 0.375, 0.1227], ["Si", 0.625, 0.625, 0.1227], ["Si", 0.875, 0.875, 0.1227], ["Si", 0.9932, 0.0037, 0.0809], ["Si", 0.2564, 0.2496, 0.0835], ["Si", 0.0058, 0.4924, 0.0845], ["Si", 0.247, 0.7546, 0.0815], ["Si", 0.5075, 0.9976, 0.0821], ["Si", 0.7513, 0.252, 0.0788], ["Si", 0.4936, 0.5095, 0.0801], ["Si", 0.7453, 0.7553, 0.0794], ["Si", 0.1385, 0.3775, 0.0431], ["Si", 0.3876, 0.1297, 0.044], ["Si", 0.1165, 0.8781, 0.041], ["Si", 0.3782, 0.6474, 0.0374], ["Si", 0.6134, 0.3792, 0.0401], ["Si", 0.8846, 0.1289, 0.0344], ["Si", 0.6268, 0.8896, 0.0341], ["Si", 0.8793, 0.6171, 0.0469], ["Si", 0.0623, 0.2188, 0.0009], ["Si", 0.2559, 0.0063, 0.0079], ["Si", 0.0094, 0.7249, 0.0038], ["Si", 0.2302, 0.5345, 0.0028], ["Si", 0.5124, 0.2384, 0.9964], ["Si", 0.7334, 0.0391, 0.9897], ["Si", 0.4647, 0.8082, 0.9921], ["Si", 0.7631, 0.4867, 0.0059], ["Si", 0.5607, 0.6996, 0.6692], ["Si", 0.7725, 0.0606, 0.8104], ["O", 0.7339, 0.5844, 0.969], ["O", 0.3698, 0.326, 0.7874], ["Ho", 0.2303, 0.4311, 0.7628], ["Si", 0.4114, 0.3412, 0.4813], ["O", 0.2668, 0.7039, 0.6175], ["O", 0.2268, 0.9244, 0.5856], ["O", 0.9623, 0.1753, 0.7252], ["Si", 0.6246, 0.2108, 0.6791], ["O", 0.721, 0.93, 0.831], ["O", 0.1464, 0.2183, 0.575], ["O", 0.9047, 0.9587, 0.7072], ["O", 0.8947, 0.6629, 0.7337], ["O", 0.8065, 0.1558, 0.8462], ["O", 0.51, 0.2299, 0.4949], ["Si", 0.1906, 0.5113, 0.8674], ["Si", 0.6047, 0.1378, 0.4719], ["O", 0.1157, 0.9937, 0.7463], ["O", 0.1362, 0.1333, 0.4213], ["O", 0.6929, 0.0656, 0.5042], ["O", 0.0385, 0.401, 0.7125], ["O", 0.489, 0.678, 0.5686], ["Si", 0.849, 0.6343, 0.942], ["Ho", 0.5021, 0.1939, 0.7704], ["O", 0.3707, 0.8735, 0.424], ["Ho", 0.002, 0.6337, 0.7949], ["Si", 0.2524, 0.7771, 0.8608], ["O", 0.5376, 0.8252, 0.6447], ["O", 0.3397, 0.398, 0.6131], ["O", 0.4482, 0.2736, 0.9549], ["O", 0.0544, 0.5931, 0.6641], ["O", 0.8692, 0.5272, 0.8354], ["Si", 0.258, 0.3602, 0.6518], ["Si", 0.7154, 0.0593, 0.5544], ["O", 0.5225, 0.7768, 0.949], ["O", 0.6658, 0.0992, 0.7805], ["O", 0.1977, 0.9137, 0.8727], ["O", 0.6474, 0.3014, 0.7175], ["O", 0.9023, 0.7828, 0.8143], ["O", 0.2018, 0.7603, 0.8137], ["Si", 0.8495, 0.0212, 0.6638], ["Si", 0.1717, 0.7846, 0.5891], ["Si", 0.5947, 0.5913, 0.5888], ["Si", 0.752, 0.5806, 0.86], ["O", 0.1871, 0.6568, 0.8823], ["O", 0.5722, 0.5845, 0.6373], ["O", 0.3267, 0.4516, 0.8747], ["O", 0.1928, 0.7258, 0.453], ["Ho", 0.3135, 0.5496, 0.5656], ["O", 0.9868, 0.9787, 0.4515], ["O", 0.3988, 0.7773, 0.8642], ["Ho", 0.2609, 0.6528, 0.6826], ["Si", 0.9726, 0.0376, 0.7434], ["O", 0.3064, 0.0012, 0.6927], ["O", 0.1455, 0.5091, 0.8206], ["O", 0.0106, 0.5219, 0.4561], ["Si", 0.0766, 0.3478, 0.5799], ["O", 0.3748, 0.3924, 0.5251], ["O", 0.6319, 0.1531, 0.9816], ["O", 0.5324, 0.0323, 0.4482], ["O", 0.932, 0.3299, 0.5762], ["Si", 0.3757, 0.1057, 0.6663], ["O", 0.6747, 0.1903, 0.5716], ["O", 0.3743, 0.5969, 0.7876], ["O", 0.6148, 0.3559, 0.7899], ["O", 0.0482, 0.2937, 0.9569], ["O", 0.9244, 0.7469, 0.9628], ["Si", 0.0071, 0.454, 0.667], ["Ho", 0.8436, 0.9189, 0.4857], ["O", 0.1291, 0.4691, 0.5587], ["O", 0.8429, 0.3635, 0.7594], ["O", 0.9569, 0.093, 0.6408], ["O", 0.8611, 0.0138, 0.5555], ["Ho", 0.7634, 0.3755, 0.6034], ["O", 0.1703, 0.1174, 0.985], ["O", 0.2728, 0.447, 0.6905], ["Ho", 0.4817, 0.2751, 0.5815], ["O", 0.4252, 0.0801, 0.6213], ["O", 0.1115, 0.1423, 0.8535], ["O", 0.2762, 0.4722, 0.9627], ["O", 0.763, 0.794, 0.4472], ["O", 0.64, 0.9365, 0.5681], ["O", 0.6845, 0.5383, 0.7446], ["O", 0.5829, 0.4474, 0.5741], ["Ho", 0.9541, 0.7645, 0.6766], ["O", 0.9436, 0.52, 0.9355], ["O", 0.8668, 0.3659, 0.4203], ["O", 0.6973, 0.2111, 0.4435], ["Ho", 0.6984, 0.1707, 0.9042], ["Si", 0.4422, 0.1153, 0.8697], ["Ho", 0.8265, 0.8039, 0.5797], ["Si", 0.9252, 0.3742, 0.9439], ["O", 0.3547, 0.0644, 0.8313], ["O", 0.1224, 0.6342, 0.9915], ["O", 0.6194, 0.6158, 0.4222], ["O", 0.6783, 0.6992, 0.837], ["O", 0.1741, 0.632, 0.7481], ["O", 0.1074, 0.375, 0.6353], ["O", 0.8395, 0.3705, 0.9844], ["O", 0.8236, 0.8917, 0.6409], ["Si", 0.7585, 0.7993, 0.8106], ["Si", 0.9728, 0.3094, 0.7449], ["O", 0.0283, 0.8038, 0.6043], ["O", 0.1413, 0.8266, 0.6899], ["O", 0.9214, 0.7763, 0.5219], ["O", 0.7058, 0.7793, 0.7652], ["O", 0.8691, 0.4281, 0.6554], ["Si", 0.7451, 0.6703, 0.7344], ["Si", 0.2165, 0.9158, 0.7201], ["O", 0.7306, 0.107, 0.6739], ["O", 0.4778, 0.4423, 0.4524], ["O", 0.7675, 0.0177, 0.9427], ["O", 0.3028, 0.2806, 0.4538], ["Ho", 0.4817, 0.4473, 0.8321], ["Ho", 0.4513, 0.8809, 0.594], ["Si", 0.2259, 0.0566, 0.8616], ["O", 0.739, 0.6245, 0.5829], ["O", 0.3516, 0.9117, 0.9839], ["Ho", 0.0533, 0.0498, 0.5878], ["O", 0.3063, 0.8292, 0.748], ["O", 0.193, 0.7111, 0.5465], ["O", 0.8604, 0.3034, 0.9071], ["O", 0.1051, 0.4056, 0.8884], ["Ho", 0.271, 0.319, 0.9263], ["O", 0.5151, 0.24, 0.8606], ["O", 0.5437, 0.0236, 0.8886], ["Ho", 0.9811, 0.2945, 0.8485], ["Si", 0.6991, 0.3932, 0.7529], ["O", 0.4933, 0.1471, 0.6959], ["O", 0.2781, 0.2189, 0.6647], ["Ho", 0.5716, 0.821, 0.8897], ["O", 0.6428, 0.4884, 0.8694], ["Ho", 0.0661, 0.6589, 0.4973], ["O", 0.7893, 0.6713, 0.8991], ["O", 0.6019, 0.288, 0.6392], ["O", 0.3135, 0.1238, 0.898], ["Si", 0.2797, 0.7042, 0.7757], ["O", 0.061, 0.3125, 0.7833], ["O", 0.7008, 0.7098, 0.6897], ["O", 0.9005, 0.0312, 0.7853], ["O", 0.4496, 0.67, 0.6984]]}, "structure_after_r2scan": {"lattice_angstrom": [[10.88, 0.0, 0.0], [0.0, 10.88, 0.0], [0.0, 0.0, 33.251]], "sites_fractional": [["Si", 0.0419, 0.0125, 0.411], ["Si", 0.2347, 0.2296, 0.4105], ["Si", 0.972, 0.4815, 0.4122], ["Si", 0.2765, 0.7726, 0.4094], ["Si", 0.4776, 0.9777, 0.4032], ["Si", 0.7748, 0.2706, 0.4058], ["Si", 0.5225, 0.5124, 0.4109], ["Si", 0.7189, 0.7253, 0.4081], ["Si", 0.1232, 0.3767, 0.3726], ["Si", 0.3724, 0.1272, 0.3671], ["Si", 0.1338, 0.8728, 0.3672], ["Si", 0.3762, 0.6201, 0.3712], ["Si", 0.6272, 0.3751, 0.3678], ["Si", 0.8839, 0.1174, 0.3713], ["Si", 0.6224, 0.869, 0.366], ["Si", 0.8711, 0.6233, 0.3697], ["Si", 0.0022, 0.2497, 0.3288], ["Si", 0.2504, 0.0009, 0.3257], ["Si", 0.9988, 0.7491, 0.3285], ["Si", 0.2486, 0.4984, 0.3293], ["Si", 0.5006, 0.2508, 0.3272], ["Si", 0.7523, 0.9995, 0.3284], ["Si", 0.4957, 0.7445, 0.3266], ["Si", 0.7505, 0.5013, 0.3266], ["Si", 0.125, 0.125, 0.2863], ["Si", 0.375, 0.375, 0.2863], ["Si", 0.125, 0.625, 0.2863], ["Si", 0.375, 0.875, 0.2863], ["Si", 0.625, 0.125, 0.2863], ["Si", 0.875, 0.375, 0.2863], ["Si", 0.625, 0.625, 0.2863], ["Si", 0.875, 0.875, 0.2863], ["Si", 0.0, 0.0, 0.2454], ["Si", 0.25, 0.25, 0.2454], ["Si", 0.0, 0.5, 0.2454], ["Si", 0.25, 0.75, 0.2454], ["Si", 0.5, 0.0, 0.2454], ["Si", 0.75, 0.25, 0.2454], ["Si", 0.5, 0.5, 0.2454], ["Si", 0.75, 0.75, 0.2454], ["Si", 0.125, 0.375, 0.2045], ["Si", 0.375, 0.125, 0.2045], ["Si", 0.125, 0.875, 0.2045], ["Si", 0.375, 0.625, 0.2045], ["Si", 0.625, 0.375, 0.2045], ["Si", 0.875, 0.125, 0.2045], ["Si", 0.625, 0.875, 0.2045], ["Si", 0.875, 0.625, 0.2045], ["Si", 0.0, 0.25, 0.1636], ["Si", 0.25, 0.0, 0.1636], ["Si", 0.0, 0.75, 0.1636], ["Si", 0.25, 0.5, 0.1636], ["Si", 0.5, 0.25, 0.1636], ["Si", 0.75, 0.0, 0.1636], ["Si", 0.5, 0.75, 0.1636], ["Si", 0.75, 0.5, 0.1636], ["Si", 0.125, 0.125, 0.1227], ["Si", 0.375, 0.375, 0.1227], ["Si", 0.125, 0.625, 0.1227], ["Si", 0.375, 0.875, 0.1227], ["Si", 0.625, 0.125, 0.1227], ["Si", 0.875, 0.375, 0.1227], ["Si", 0.625, 0.625, 0.1227], ["Si", 0.875, 0.875, 0.1227], ["Si", 0.9936, 0.0008, 0.0808], ["Si", 0.2557, 0.2496, 0.0836], ["Si", 0.0049, 0.4923, 0.0842], ["Si", 0.2465, 0.752, 0.0808], ["Si", 0.5079, 0.9958, 0.0824], ["Si", 0.7503, 0.2509, 0.079], ["Si", 0.4931, 0.5085, 0.0799], ["Si", 0.7452, 0.7532, 0.0793], ["Si", 0.1354, 0.3737, 0.0428], ["Si", 0.3834, 0.1242, 0.045], ["Si", 0.1111, 0.8712, 0.0401], ["Si", 0.3741, 0.6407, 0.0361], ["Si", 0.6083, 0.3736, 0.0398], ["Si", 0.8806, 0.1252, 0.035], ["Si", 0.6233, 0.8842, 0.0338], ["Si", 0.8748, 0.6122, 0.0459], ["Si", 0.0584, 0.2128, 0.002], ["Si", 0.2527, 0.0001, 0.0088], ["Si", 0.0052, 0.7154, 0.0018], ["Si", 0.2264, 0.5258, 0.0011], ["Si", 0.5056, 0.2294, 0.9971], ["Si", 0.7287, 0.0341, 0.9912], ["Si", 0.4601, 0.8029, 0.9926], ["Si", 0.7597, 0.4775, 0.0056], ["Si", 0.5451, 0.6731, 0.6657], ["Si", 0.7609, 0.0392, 0.8103], ["O", 0.7298, 0.5726, 0.968], ["O", 0.3577, 0.2966, 0.7868], ["Ho", 0.2199, 0.4064, 0.7633], ["Si", 0.4072, 0.3406, 0.48], ["O", 0.2371, 0.6707, 0.6151], ["O", 0.2041, 0.8928, 0.5832], ["O", 0.9615, 0.1504, 0.7245], ["Si", 0.6114, 0.1863, 0.6773], ["O", 0.713, 0.9065, 0.8291], ["O", 0.1389, 0.1839, 0.5788], ["O", 0.8899, 0.9339, 0.7067], ["O", 0.8809, 0.6424, 0.7305], ["O", 0.7966, 0.1309, 0.8469], ["O", 0.5076, 0.231, 0.4936], ["Si", 0.177, 0.4855, 0.866], ["Si", 0.6042, 0.1412, 0.4705], ["O", 0.102, 0.9612, 0.7458], ["O", 0.1352, 0.1246, 0.4248], ["O", 0.6793, 0.0596, 0.504], ["O", 0.0216, 0.3809, 0.7141], ["O", 0.4626, 0.6517, 0.5678], ["Si", 0.8441, 0.6194, 0.9401], ["Ho", 0.493, 0.1741, 0.7658], ["O", 0.3802, 0.8777, 0.4209], ["Ho", 0.9852, 0.6031, 0.7915], ["Si", 0.2432, 0.7505, 0.8601], ["O", 0.5162, 0.7985, 0.6417], ["O", 0.3258, 0.3776, 0.6134], ["O", 0.4344, 0.26, 0.9561], ["O", 0.0392, 0.5663, 0.6634], ["O", 0.8542, 0.5078, 0.8325], ["Si", 0.2475, 0.3351, 0.6524], ["Si", 0.6952, 0.0469, 0.5539], ["O", 0.5152, 0.7686, 0.949], ["O", 0.652, 0.0809, 0.7816], ["O", 0.19, 0.8865, 0.8731], ["O", 0.6296, 0.2747, 0.7168], ["O", 0.8921, 0.757, 0.8102], ["O", 0.1963, 0.7369, 0.8126], ["Si", 0.8377, 0.9952, 0.6628], ["Si", 0.1453, 0.7549, 0.5869], ["Si", 0.5793, 0.5734, 0.5847], ["Si", 0.7397, 0.5604, 0.8586], ["O", 0.176, 0.6308, 0.881], ["O", 0.5693, 0.561, 0.6337], ["O", 0.3119, 0.4237, 0.8737], ["O", 0.2177, 0.7295, 0.4512], ["Ho", 0.2798, 0.5271, 0.5635], ["O", 0.0075, 0.9396, 0.4528], ["O", 0.3897, 0.7495, 0.8642], ["Ho", 0.2432, 0.6246, 0.6807], ["Si", 0.9613, 0.0119, 0.7423], ["O", 0.293, 0.9758, 0.6928], ["O", 0.1338, 0.4883, 0.819], ["O", 0.0109, 0.5464, 0.4537], ["Si", 0.0616, 0.3089, 0.5845], ["O", 0.3646, 0.3813, 0.5249], ["O", 0.626, 0.1469, 0.9808], ["O", 0.5351, 0.0414, 0.444], ["O", 0.918, 0.2819, 0.5808], ["Si", 0.3639, 0.0765, 0.6652], ["O", 0.6528, 0.1762, 0.5716], ["O", 0.3603, 0.5661, 0.7856], ["O", 0.5984, 0.3347, 0.7879], ["O", 0.0424, 0.2816, 0.9567], ["O", 0.9213, 0.7324, 0.9599], ["Si", 0.9924, 0.4274, 0.6677], ["Ho", 0.8397, 0.9317, 0.4831], ["O", 0.1113, 0.4308, 0.5647], ["O", 0.8266, 0.3282, 0.7587], ["O", 0.9515, 0.0588, 0.6408], ["O", 0.8403, 0.0069, 0.5567], ["Ho", 0.7481, 0.3463, 0.6036], ["O", 0.1681, 0.1133, 0.9858], ["O", 0.2576, 0.4219, 0.6912], ["Ho", 0.4664, 0.2676, 0.5781], ["O", 0.4076, 0.0472, 0.6203], ["O", 0.1024, 0.113, 0.8544], ["O", 0.2662, 0.4607, 0.9603], ["O", 0.7684, 0.798, 0.447], ["O", 0.6197, 0.9236, 0.5667], ["O", 0.6776, 0.5122, 0.7418], ["O", 0.5803, 0.4266, 0.5718], ["Ho", 0.941, 0.7402, 0.6731], ["O", 0.9363, 0.5036, 0.9329], ["O", 0.8721, 0.3716, 0.4231], ["O", 0.7092, 0.2133, 0.4468], ["Ho", 0.6912, 0.15, 0.9057], ["Si", 0.4331, 0.0935, 0.8707], ["Ho", 0.8086, 0.795, 0.5765], ["Si", 0.9182, 0.3587, 0.943], ["O", 0.347, 0.0392, 0.8327], ["O", 0.1187, 0.626, 0.9896], ["O", 0.6214, 0.6188, 0.4241], ["O", 0.6671, 0.6791, 0.836], ["O", 0.1601, 0.6053, 0.747], ["O", 0.0936, 0.3413, 0.6386], ["O", 0.8342, 0.3604, 0.9839], ["O", 0.8053, 0.8678, 0.6401], ["Si", 0.7478, 0.7755, 0.8086], ["Si", 0.9612, 0.2832, 0.7456], ["O", 0.0048, 0.7759, 0.6043], ["O", 0.1272, 0.7995, 0.6879], ["O", 0.9132, 0.7982, 0.5215], ["O", 0.6911, 0.7533, 0.7638], ["O", 0.8548, 0.4023, 0.6549], ["Si", 0.7313, 0.6477, 0.7319], ["Si", 0.2028, 0.8867, 0.7186], ["O", 0.7236, 0.0895, 0.6716], ["O", 0.4744, 0.4461, 0.4534], ["O", 0.7644, 0.0096, 0.9443], ["O", 0.3007, 0.2793, 0.4525], ["Ho", 0.4696, 0.4124, 0.8336], ["Ho", 0.4348, 0.8586, 0.5908], ["Si", 0.2189, 0.0299, 0.8628], ["O", 0.7158, 0.6245, 0.5757], ["O", 0.3481, 0.9072, 0.984], ["Ho", 0.0356, 0.0224, 0.5858], ["O", 0.2938, 0.798, 0.7452], ["O", 0.1568, 0.6832, 0.5436], ["O", 0.8526, 0.2816, 0.9073], ["O", 0.0909, 0.3796, 0.8864], ["Ho", 0.2582, 0.2999, 0.9282], ["O", 0.5028, 0.221, 0.863], ["O", 0.5377, 0.0021, 0.8882], ["Ho", 0.9727, 0.2594, 0.8494], ["Si", 0.6861, 0.3684, 0.7515], ["O", 0.4854, 0.1146, 0.694], ["O", 0.2739, 0.1955, 0.6658], ["Ho", 0.5594, 0.7992, 0.8894], ["O", 0.6305, 0.468, 0.868], ["Ho", 0.0583, 0.7059, 0.4849], ["O", 0.7803, 0.6512, 0.8973], ["O", 0.5851, 0.2672, 0.6385], ["O", 0.3044, 0.0997, 0.8991], ["Si", 0.2674, 0.6757, 0.7743], ["O", 0.0469, 0.2894, 0.7845], ["O", 0.6818, 0.688, 0.6881], ["O", 0.8881, 0.0128, 0.7842], ["O", 0.4328, 0.6373, 0.6939]]}, "definitions": "The barrier for holes is the channel's valence edge less the insulator's, and that for electrons is the insulator's conduction edge less the channel's. By our own rule, the glass's valence edge passes over one filled level for every 20 anions, which in oxides usually puts it 0.2 to 0.7 eV under the highest, and with nitrogen can put it further. Its conduction edge passes over up to as many empty levels that are spread over fewer than ten atoms.", "run_times": ["r²SCAN and HSE06 on the channel's crystal in our DFT code (8 atoms): 26 s on 16 vCPUs (Intel Xeon).", "melt, quench and vibrations of the glass with PET-MAD, 6 runs (112 atoms): 2,403 to 2,603 s each on 4 vCPUs (AMD EPYC).", "r²SCAN relaxation of the glass in our DFT code, 6 runs (112 atoms): 119 to 552 s each on 16 vCPUs (AMD EPYC, Intel Xeon).", "levels of the glass in our DFT code, once with HSE06 and twice with dielectric-dependent PBE0, 6 runs (112 atoms): 223 to 451 s each on 16 vCPUs (AMD EPYC, Intel Xeon).", "melt and quench of the insulator on the channel with PET-MAD, 10 runs (230 atoms): 1,124 to 1,231 s each on 16 vCPUs (AMD EPYC).", "r²SCAN relaxation of the stack in our DFT code, 10 runs (230 atoms): 161 to 408 s each on 16 vCPUs (AMD EPYC, Intel Xeon)."]}